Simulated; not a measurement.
{"formula": "Hf2CoAs2", "space_group": "P6_3/mmc", "property": "Bader charges", "method": {"name": "r²SCAN, with Bader's analysis of the density", "program": "our DFT code", "known_error": "In our tests on over 100 crystals, our DFT code's and VASP's mean charges of an element differed by 0.01 e in the median, and by about 0.3 e at most, in perchlorates, where our DFT code's match a calculation with all the electrons."}, "notes": ["Sites are numbered by element in the order of the structure's list, and are given only where an element's atoms differ by 0.05 e or more.", "A Bader charge is not an oxidation state: in a salt it's usually smaller, and in an alloy it also counts how the atoms share the space.", "Our own script averages the atoms' charges, and gives any maximum of the density on a bond between two like atoms of a non-metal or metalloid to those atoms.", "Electrons between the atoms, as in an electride, count as an atom's unless the density has a maximum there.", "The values leave out spin–orbit coupling.", "The remaining notes are on the crystal's structure and ground state.", "r²SCAN puts the magnetic metals Cr, Fe and Co too low in energy beside many of their compounds, so one that has been made can seem unstable, most of all where that element is among its competing phases.", "r²SCAN can give a metal moments that are too large, or that the real one lacks, and can choose the wrong order."], "caution": "The crystal's structure or ground state is in some doubt; see the notes after the results.", "structure": {"cell": {"a": 3.976, "c": 12.354}, "sites": [["Hf", "4f", "1/3", "2/3", 0.6167], ["Co", "2b", 0, 0, 0.25], ["As", "2a", 0, 0, 0], ["As", "2c", "1/3", "2/3", 0.25]], "relaxed_in": "r²SCAN", "starting_structure": "a calculated one from the Alexandria database"}, "values": {"mean_charges_e": {"Hf": 1.66, "Co": -0.5, "As": -1.42}, "charges_of_unlike_sites_e": {"As1": -1.66, "As2": -1.17}, "mean_basin_volumes_Å3": {"Hf": 13.9, "Co": 12.9, "As": 22.0}}, "ground_state": {"method": "r²SCAN", "program": "our DFT code", "energy_above_hull_meV_per_atom": 84, "magnetic_order": "ferromagnetic", "kind_of_order_is_decided_in_this_method": false}, "notes_on_the_results": {"notes": ["The remaining notes are on the crystal's structure and ground state.", "The magnetic order is undecided, since the lowest states are too close to rank with confidence."]}, "run_times": {"this_property": ["Our DFT code, r²SCAN single point with Bader charges (10 atoms, 768 k-points, spin-polarised): 20 s on 16 vCPUs (AMD EPYC)."]}}